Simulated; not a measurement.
{"formula": "Ag8SeS2", "space_group": "C2/m", "property": "plasma frequency and Fermi velocity", "method": {"name": "r²SCAN", "program": "The DFT code and BoltzTraP2 26.3.1", "known_error": "In our tests on 28 metals, its plasma frequencies missed the measured ones by 13% in the median and were mostly too high, most of all in the magnets Fe and FeSn, at 1.7 and 2.6 times the measured."}, "notes": ["BoltzTraP2 interpolated the bands from 741 irreducible k-points. The sums over the Fermi surface are at 300 K, without spin–orbit coupling. The plasma frequency is Drude's, unscreened. All electrons are taken to have one mean free path λ, which isn't calculated. Correlations that make electrons heavier are left out."], "caution": "The crystal's structure or ground state is in some doubt; see the notes after the results.", "values": {"plasma_frequency_eV": 2.43, "rms_fermi_velocity_1e5_m_per_s": 5.64, "resistivity_times_mean_free_path_1e-16_ohm_m2": 50.4, "lowest_plasma_frequency_eV": 1.53, "highest_plasma_frequency_eV": 3.09, "resistivity_times_mean_free_path_along_best_axis_1e-16_ohm_m2": 32.0, "resistivity_times_mean_free_path_along_worst_axis_1e-16_ohm_m2": 109}, "structure": {"cell": {"a": 13.573, "b": 4.64, "c": 7.808, "beta": 117.97}, "sites": [["Ag", "4i", 0.1253, 0, 0.5698], ["Ag", "4i", 0.1926, 0, 0.9932], ["Ag", "4i", 0.3599, 0, 0.8391], ["Ag", "4i", 0.4272, 0, 0.2368], ["Se", "2a", 0, 0, 0], ["S", "4i", 0.3648, 0, 0.5175]], "relaxed_in": "r²SCAN", "starting_structure": "a calculated one from the Alexandria database"}, "ground_state": {"method": "r²SCAN", "program": "dft", "energy_above_hull_meV_per_atom": 85, "magnetic_order": "none"}, "notes_on_the_results": {"notes": ["The plasma frequency is 3.09 eV along a, 2.40 along b and 1.53 normal to the ab plane, with a root mean square of 2.43. On their own k-mesh, these sums have 0.14 states per eV and atom at the Fermi level.", "The resistivity times λ is 32.0 × 10⁻¹⁶ Ω m² along a, 52.2 along b and 109 normal to the ab plane, with a harmonic mean of 50.4.", "The remaining notes are on the crystal's structure and ground state.", "Started from a learned potential's guess instead, DFT relaxes the crystal into another form, with space group C2/m and 18.98 Å³ per atom, which is 16 meV per atom lower, and which the energy above the hull doesn't count."]}, "run_times": {"this_property": ["r²SCAN single point with band energies, 5 runs (11 atoms, 200 k-points): from 12 s (bands at 106 k-points) to 40 s (bands at 270 k-points) on 16 vCPUs (Intel Xeon), summing to 2.1 min.", "BoltzTraP2, band interpolation and Boltzmann transport, 3 runs (11 atoms, 3 bands): from 3 s (106 irreducible k-points) to 4 s (741 irreducible k-points) on 4 vCPUs (Intel Xeon), summing to 10 s.", "Together these used 35 vCPU-minutes."]}}